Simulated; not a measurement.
{"formula": "Cu2CdSiS4", "space_group": "Pmn2_1", "property": "point defect", "of": {"defect": "P on Si's site"}, "method": {"name": "HSE06 supercell at one k-point, with the atoms held where r²SCAN left them after a search in PBEsol, and corrected for its size", "program": "VASP 6.6.1, with our DFT code for the band gap and the permittivities, and pydefect 0.10.1 for the correction", "known_error": "Twenty donors' levels were 0.13 eV from measured ones on average, but the eight deeper than 0.1 eV were 0.3 off and the worst 1.2."}, "notes": ["Charges from +1 to −1 were calculated, in a supercell of 64 atoms whose images lie 11.8 Å apart. There, at one mean-value k-point, away from Γ, VASP relaxed nine defect structures with PBEsol, and then, with r²SCAN, the best at each charge that the defect held. A relaxation stops, often at its first step in the second functional, once it is predicted to gain under 4 meV more in the first or 8 meV in the second, and that gain is counted. One that runs out of steps may have up to 50 meV left. The size correction (after Kumagai and Oba) uses a static permittivity of 8.5 to 9.7 by axis.", "Only the nearest neighbours are listed, so longer bonds may be left out.", "The remaining notes are on the crystal's structure and ground state.", "r²SCAN puts Cu's and Ag's filled d levels too high, so such a compound's gap is typically 0.6 to 1.1 eV too narrow, and can close."], "structure": {"cell": {"a": 7.611, "b": 6.44, "c": 6.239}, "sites": [["Cu", "4b", 0.2484, 0.1752, 0], ["Cd", "2a", 0, 0.3468, 0.4969], ["Si", "2a", 0, 0.6809, 0.9934], ["S", "2a", 0, 0.359, 0.9042], ["S", "2a", 0, 0.7086, 0.3361], ["S", "4b", 0.2238, 0.8405, 0.8653]], "relaxed_in": "r²SCAN", "starting_structure": "a calculated one from the Materials Project"}, "values": {"host_band_gap_eV": 2.33, "stable_charges": [1, -1], "transition_levels": [{"charges": "+1/-1", "above_valence_band_eV": 1.71, "below_conduction_band_eV": 0.62}]}, "ground_state": {"method": "r²SCAN", "program": "our DFT code", "energy_above_hull_meV_per_atom": 0, "magnetic_order": "none"}, "notes_on_the_results": {"notes": ["VASP then ran HSE06 on three of the defect's structures and on the perfect cell, with the atoms held. Those are the states that were stable in r²SCAN or might become so, and the hybrid hasn't tested any other charge. The valence-band top is the perfect cell's highest level, moved by r²SCAN's step from its k-point to the true top, and the gap of 2.3 eV is HSE06's by our DFT code.", "As the Fermi level rises through the gap, the defect's charge goes from +1 to −1. (+1/−1) lies 1.71 eV above the valence-band top and 0.62 eV below the conduction-band bottom. It takes more than one electron at once (negative U), and there the charge 0 lies 0.16 eV higher.", "Counting from the valence-band top, the study from r²SCAN's energies, in the same gap, has (+1/−1) at 1.69 eV.", "At a charge of +1, it has 4 S at 2.10 Å, where Si had 4 S at 2.14 Å. At a charge of −1, it has 3 S at 2.15 Å, where Si had 4 S at 2.14 Å, and lies 1.4 Å off the site."]}, "run_times": {"this_property": ["Our DFT code, r²SCAN single point (16 atoms, 36 k-points): 34 s on 4 vCPUs (Intel Xeon).", "Our DFT code, HSE06 single point with band energies (16 atoms, 54 k-points, bands at 1 k-point): 2.4 min on 16 vCPUs (Intel Xeon).", "Our DFT code, r²SCAN single point with band energies (16 atoms, 64 k-points, bands at 4 k-points): 17 s on 4 vCPUs (AMD EPYC).", "Our DFT code, r²SCAN DFPT Γ-point phonons, permittivity and Born charges with their ground state (16 atoms, 72 k-points, 72-point k-mesh for the density and further k-points of its own for the field's response): 86 s on 16 vCPUs (AMD EPYC).", "pydefect, finite-size charge corrections, 16 runs: 2 to 3 s each on 4 vCPUs, summing to 46 s.", "Its runs, timed or not, include those on the perfect crystal, and the semilocal search for the defect's structures."]}}